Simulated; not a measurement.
{"series": "Wet etching by water, with 3 further water molecules: SiF₃ bound to an organic group", "what_changes": "the group that leaves", "about": "These values are gathered from the members' own records, and the series may have further members that aren't given here. A pair of members is compared in the methods that have both. The methods disagree on it if two put it in opposite orders, each by more than any stated margin, and it's otherwise too close to tell if one is within that margin. Signs are counted likewise. A percentage is null where the mean size is within the margin. Agreement between methods doesn't show that they're right.", "quantities": [{"quantity": "the free-energy barrier at 25 °C, in kJ/mol, as the largest rise from the separate reactants, their complex or an intermediate", "methods_and_checks": ["Each cluster is a free molecule, whose name gives the bond that breaks after a dash, or as atoms 1 and 2 of its SMILES, and one step's rate isn't a film's etch rate. The functionals' values are def2-TZVPD single points by PySCF 2.15.1, in SMD water unless another continuum is named, on B3LYP-D4's structures, which a learned potential proposed, and with B3LYP-D4's vibrations. Any CCSD(T) is Psi4 1.11's DLPNO, with MP2's correction to the basis limit and ωB97M-V's solvation. The separate reactants are the cluster alone, and the etchant with its waters, each at 1 mol/L but for water, which is pure. Every method's barrier is along the path whose top is the lowest found by ωB97M-V, though it may start from a minimum beside that path, and every method's highest free energy is on that same path, which needn't be the lowest by the other methods. These calculations missed their check against measurements. ωB97M-V's barriers are 13 kJ/mol (17%) off on average for molecules in water, and order 49 of 53 clearly different pairs rightly, but its differences are about as far off as the measured ones are large. Against films' etch rates it's 27 kJ/mol (30%) off for Si, Ge and their compounds, and 44 (54%) too low for metals' oxides. It orders only 24 of 35 clear pairs of films rightly, and wrongly makes nitride faster than silica in dilute HF, and Ge slower than Si in H₂O₂."], "members": [{"member": "SiF₃–CH₃", "note": "Associative.", "ωB97M-V": 152.8, "PBE0-D3(BJ)": 147.9, "r²SCAN-D4": 134.0, "LC-ωPBE-D3(BJ)": 149.2, "CCSD(T)": 166.3, "ωB97M-V in C-PCM": 161.5}, {"member": "SiF₃–C₂H₅", "note": "Associative.", "ωB97M-V": 148.3, "PBE0-D3(BJ)": 144.0, "r²SCAN-D4": 128.9, "LC-ωPBE-D3(BJ)": 145.1, "CCSD(T)": 161.7, "ωB97M-V in C-PCM": 156.5}, {"member": "SiF₃–CH=CH₂", "note": "Associative.", "ωB97M-V": 117.8, "PBE0-D3(BJ)": 109.2, "r²SCAN-D4": 92.9, "LC-ωPBE-D3(BJ)": 114.8, "CCSD(T)": 134.1, "ωB97M-V in C-PCM": 124.5}, {"member": "SiF₃–C≡CH", "note": "Associative.", "ωB97M-V": 78.1, "PBE0-D3(BJ)": 73.3, "r²SCAN-D4": 62.7, "LC-ωPBE-D3(BJ)": 84.1, "CCSD(T)": 93.6, "ωB97M-V in C-PCM": 88.1}, {"member": "SiF₃–C₆H₅", "note": "Associative.", "ωB97M-V": 121.4, "PBE0-D3(BJ)": 116.1, "r²SCAN-D4": 99.1, "LC-ωPBE-D3(BJ)": 119.9, "ωB97M-V in C-PCM": 128.1}, {"member": "SiF₃–CH₂OH", "note": "Associative.", "ωB97M-V": 131.5, "PBE0-D3(BJ)": 125.9, "r²SCAN-D4": 111.7, "LC-ωPBE-D3(BJ)": 128.4, "CCSD(T)": 146.2, "ωB97M-V in C-PCM": 140.2}, {"member": "SiF₃–CH₂NH₂", "note": "Associative.", "ωB97M-V": 134.2, "PBE0-D3(BJ)": 135.2, "r²SCAN-D4": 123.9, "LC-ωPBE-D3(BJ)": 137.7, "CCSD(T)": 143.3, "ωB97M-V in C-PCM": 133.1}, {"member": "SiF₃–CH₂F", "note": "Associative.", "ωB97M-V": 130.2, "PBE0-D3(BJ)": 125.4, "r²SCAN-D4": 113.2, "LC-ωPBE-D3(BJ)": 128.2, "CCSD(T)": 145.4, "ωB97M-V in C-PCM": 139.0}, {"member": "SiF₃–CH₂Cl", "note": "Associative.", "ωB97M-V": 134.8, "PBE0-D3(BJ)": 134.6, "r²SCAN-D4": 118.1, "LC-ωPBE-D3(BJ)": 138.6, "CCSD(T)": 148.8, "ωB97M-V in C-PCM": 140.3}], "agreement": {"margin": 4.0, "all methods": {"on_each_member's_sign": {"agree": 9, "disagree": 0}, "on_each_pair's_order": {"agree": 28, "disagree": 3, "too_close_to_tell": 5}}, "PBE0-D3(BJ) against ωB97M-V": {"on_each_member's_sign": {"agree": 9, "disagree": 0}, "on_each_pair's_order": {"agree": 29, "disagree": 0, "too_close_to_tell": 7}, "mean_difference": -4.17, "mean_absolute_difference_as_percent_of_the_mean_size": 3.4, "mean_absolute_difference_in_changes_between_members_as_percent_of_their_mean_size": 13.5}, "r²SCAN-D4 against ωB97M-V": {"on_each_member's_sign": {"agree": 9, "disagree": 0}, "on_each_pair's_order": {"agree": 30, "disagree": 0, "too_close_to_tell": 6}, "mean_difference": -18.3, "mean_absolute_difference_as_percent_of_the_mean_size": 14.3, "mean_absolute_difference_in_changes_between_members_as_percent_of_their_mean_size": 20.8}, "LC-ωPBE-D3(BJ) against ωB97M-V": {"on_each_member's_sign": {"agree": 9, "disagree": 0}, "on_each_pair's_order": {"agree": 30, "disagree": 0, "too_close_to_tell": 6}, "mean_difference": -0.344, "mean_absolute_difference_as_percent_of_the_mean_size": 2.6, "mean_absolute_difference_in_changes_between_members_as_percent_of_their_mean_size": 17.6}, "ωB97M-V in C-PCM against ωB97M-V": {"on_each_member's_sign": {"agree": 9, "disagree": 0}, "on_each_pair's_order": {"agree": 29, "disagree": 0, "too_close_to_tell": 7}, "mean_difference": 6.91, "mean_absolute_difference_as_percent_of_the_mean_size": 5.6, "mean_absolute_difference_in_changes_between_members_as_percent_of_their_mean_size": 14.3}, "CCSD(T) against ωB97M-V": {"on_each_member's_sign": {"agree": 8, "disagree": 0}, "on_each_pair's_order": {"agree": 22, "disagree": 0, "too_close_to_tell": 6}, "mean_difference": 14.0, "mean_absolute_difference_as_percent_of_the_mean_size": 10.9, "mean_absolute_difference_in_changes_between_members_as_percent_of_their_mean_size": 9.6}}}, {"quantity": "the path's highest free energy above the separate reactants at 25 °C, in kJ/mol", "methods_and_checks": ["Each cluster is a free molecule, whose name gives the bond that breaks after a dash, or as atoms 1 and 2 of its SMILES, and one step's rate isn't a film's etch rate. The functionals' values are def2-TZVPD single points by PySCF 2.15.1, in SMD water unless another continuum is named, on B3LYP-D4's structures, which a learned potential proposed, and with B3LYP-D4's vibrations. Any CCSD(T) is Psi4 1.11's DLPNO, with MP2's correction to the basis limit and ωB97M-V's solvation. The separate reactants are the cluster alone, and the etchant with its waters, each at 1 mol/L but for water, which is pure. Every method's barrier is along the path whose top is the lowest found by ωB97M-V, though it may start from a minimum beside that path, and every method's highest free energy is on that same path, which needn't be the lowest by the other methods. These calculations missed their check against measurements. ωB97M-V's barriers are 13 kJ/mol (17%) off on average for molecules in water, and order 49 of 53 clearly different pairs rightly, but its differences are about as far off as the measured ones are large. Against films' etch rates it's 27 kJ/mol (30%) off for Si, Ge and their compounds, and 44 (54%) too low for metals' oxides. It orders only 24 of 35 clear pairs of films rightly, and wrongly makes nitride faster than silica in dilute HF, and Ge slower than Si in H₂O₂."], "members": [{"member": "SiF₃–CH₃", "ωB97M-V": 152.8, "PBE0-D3(BJ)": 147.9, "r²SCAN-D4": 134.0, "LC-ωPBE-D3(BJ)": 149.2, "CCSD(T)": 166.3, "ωB97M-V in C-PCM": 161.5}, {"member": "SiF₃–C₂H₅", "ωB97M-V": 148.3, "PBE0-D3(BJ)": 144.0, "r²SCAN-D4": 128.9, "LC-ωPBE-D3(BJ)": 145.1, "CCSD(T)": 161.7, "ωB97M-V in C-PCM": 156.5}, {"member": "SiF₃–CH=CH₂", "ωB97M-V": 117.8, "PBE0-D3(BJ)": 109.2, "r²SCAN-D4": 92.9, "LC-ωPBE-D3(BJ)": 114.8, "CCSD(T)": 134.1, "ωB97M-V in C-PCM": 124.5}, {"member": "SiF₃–C≡CH", "ωB97M-V": 77.4, "PBE0-D3(BJ)": 70.2, "r²SCAN-D4": 56.0, "LC-ωPBE-D3(BJ)": 78.7, "CCSD(T)": 93.6, "ωB97M-V in C-PCM": 88.1}, {"member": "SiF₃–C₆H₅", "ωB97M-V": 121.4, "PBE0-D3(BJ)": 116.1, "r²SCAN-D4": 99.1, "LC-ωPBE-D3(BJ)": 119.9, "ωB97M-V in C-PCM": 128.1}, {"member": "SiF₃–CH₂OH", "ωB97M-V": 131.5, "PBE0-D3(BJ)": 125.9, "r²SCAN-D4": 108.9, "LC-ωPBE-D3(BJ)": 128.4, "CCSD(T)": 146.2, "ωB97M-V in C-PCM": 140.2}, {"member": "SiF₃–CH₂NH₂", "ωB97M-V": 78.2, "PBE0-D3(BJ)": 80.1, "r²SCAN-D4": 62.1, "LC-ωPBE-D3(BJ)": 78.1, "CCSD(T)": 92.2, "ωB97M-V in C-PCM": 82.0}, {"member": "SiF₃–CH₂F", "ωB97M-V": 130.2, "PBE0-D3(BJ)": 125.4, "r²SCAN-D4": 108.6, "LC-ωPBE-D3(BJ)": 128.2, "CCSD(T)": 145.4, "ωB97M-V in C-PCM": 139.0}, {"member": "SiF₃–CH₂Cl", "ωB97M-V": 134.8, "PBE0-D3(BJ)": 134.6, "r²SCAN-D4": 118.1, "LC-ωPBE-D3(BJ)": 138.6, "CCSD(T)": 148.8, "ωB97M-V in C-PCM": 140.3}], "agreement": {"margin": 4.0, "all methods": {"on_each_member's_sign": {"agree": 9, "disagree": 0}, "on_each_pair's_order": {"agree": 30, "disagree": 1, "too_close_to_tell": 5}}, "PBE0-D3(BJ) against ωB97M-V": {"on_each_member's_sign": {"agree": 9, "disagree": 0}, "on_each_pair's_order": {"agree": 31, "disagree": 0, "too_close_to_tell": 5}, "mean_difference": -4.33, "mean_absolute_difference_as_percent_of_the_mean_size": 3.9, "mean_absolute_difference_in_changes_between_members_as_percent_of_their_mean_size": 11.9}, "r²SCAN-D4 against ωB97M-V": {"on_each_member's_sign": {"agree": 9, "disagree": 0}, "on_each_pair's_order": {"agree": 32, "disagree": 0, "too_close_to_tell": 4}, "mean_difference": -20.4, "mean_absolute_difference_as_percent_of_the_mean_size": 16.8, "mean_absolute_difference_in_changes_between_members_as_percent_of_their_mean_size": 11.2}, "LC-ωPBE-D3(BJ) against ωB97M-V": {"on_each_member's_sign": {"agree": 9, "disagree": 0}, "on_each_pair's_order": {"agree": 32, "disagree": 0, "too_close_to_tell": 4}, "mean_difference": -1.27, "mean_absolute_difference_as_percent_of_the_mean_size": 2.0, "mean_absolute_difference_in_changes_between_members_as_percent_of_their_mean_size": 9.1}, "ωB97M-V in C-PCM against ωB97M-V": {"on_each_member's_sign": {"agree": 9, "disagree": 0}, "on_each_pair's_order": {"agree": 31, "disagree": 0, "too_close_to_tell": 5}, "mean_difference": 7.53, "mean_absolute_difference_as_percent_of_the_mean_size": 6.2, "mean_absolute_difference_in_changes_between_members_as_percent_of_their_mean_size": 7.8}, "CCSD(T) against ωB97M-V": {"on_each_member's_sign": {"agree": 8, "disagree": 0}, "on_each_pair's_order": {"agree": 24, "disagree": 0, "too_close_to_tell": 4}, "mean_difference": 14.7, "mean_absolute_difference_as_percent_of_the_mean_size": 12.1, "mean_absolute_difference_in_changes_between_members_as_percent_of_their_mean_size": 4.1}}}, {"quantity": "the free energy of the whole reaction with the neutral reagent, between separate molecules with no explicit water at 25 °C, in kJ/mol", "methods_and_checks": ["Each cluster is a free molecule, whose name gives the bond that breaks after a dash, or as atoms 1 and 2 of its SMILES, and one step's rate isn't a film's etch rate. The functionals' values are def2-TZVPD single points by PySCF 2.15.1, in SMD water unless another continuum is named, on B3LYP-D4's structures, which a learned potential proposed, and with B3LYP-D4's vibrations. Any CCSD(T) is Psi4 1.11's DLPNO, with MP2's correction to the basis limit and ωB97M-V's solvation. The separate reactants are the cluster alone, and the etchant with its waters, each at 1 mol/L but for water, which is pure.", "Against eight measured equilibria, ωB97M-V's net reactions are 28 kJ/mol (109%) too favourable for the four in which HF replaces a borate's OH, and 6 (47%) off on average for the rest."], "members": [{"member": "SiF₃–CH₃", "ωB97M-V": -81.3, "PBE0-D3(BJ)": -76.2, "r²SCAN-D4": -86.6, "LC-ωPBE-D3(BJ)": -76.2, "CCSD(T)": -84.9, "ωB97M-V in C-PCM": -90.8}, {"member": "SiF₃–C₂H₅", "ωB97M-V": -89.5, "PBE0-D3(BJ)": -84.6, "r²SCAN-D4": -95.1, "LC-ωPBE-D3(BJ)": -84.1, "CCSD(T)": -93.3, "ωB97M-V in C-PCM": -96.9}, {"member": "SiF₃–CH=CH₂", "ωB97M-V": -91.5, "PBE0-D3(BJ)": -85.8, "r²SCAN-D4": -95.0, "LC-ωPBE-D3(BJ)": -87.1, "CCSD(T)": -94.3, "ωB97M-V in C-PCM": -98.5}, {"member": "SiF₃–C≡CH", "ωB97M-V": -74.2, "PBE0-D3(BJ)": -67.5, "r²SCAN-D4": -72.8, "LC-ωPBE-D3(BJ)": -72.9, "CCSD(T)": -73.4, "ωB97M-V in C-PCM": -79.1}, {"member": "SiF₃–C₆H₅", "ωB97M-V": -100.3, "PBE0-D3(BJ)": -93.8, "r²SCAN-D4": -103.0, "LC-ωPBE-D3(BJ)": -95.0, "CCSD(T)": -102.2, "ωB97M-V in C-PCM": -105.0}, {"member": "SiF₃–CH₂OH", "ωB97M-V": -110.1, "PBE0-D3(BJ)": -105.7, "r²SCAN-D4": -115.3, "LC-ωPBE-D3(BJ)": -106.0, "CCSD(T)": -114.0, "ωB97M-V in C-PCM": -116.5}, {"member": "SiF₃–CH₂NH₂", "ωB97M-V": -104.3, "PBE0-D3(BJ)": -99.7, "r²SCAN-D4": -109.8, "LC-ωPBE-D3(BJ)": -99.3, "CCSD(T)": -108.5, "ωB97M-V in C-PCM": -106.3}, {"member": "SiF₃–CH₂F", "ωB97M-V": -121.6, "PBE0-D3(BJ)": -117.1, "r²SCAN-D4": -125.6, "LC-ωPBE-D3(BJ)": -118.1, "CCSD(T)": -125.6, "ωB97M-V in C-PCM": -129.6}, {"member": "SiF₃–CH₂Cl", "ωB97M-V": -110.9, "PBE0-D3(BJ)": -106.2, "r²SCAN-D4": -115.2, "LC-ωPBE-D3(BJ)": -106.5, "CCSD(T)": -113.4, "ωB97M-V in C-PCM": -118.5}], "agreement": {"margin": 4.0, "all methods": {"on_each_member's_sign": {"agree": 9, "disagree": 0}, "on_each_pair's_order": {"agree": 32, "disagree": 0, "too_close_to_tell": 4}}, "PBE0-D3(BJ) against ωB97M-V": {"on_each_member's_sign": {"agree": 9, "disagree": 0}, "on_each_pair's_order": {"agree": 33, "disagree": 0, "too_close_to_tell": 3}, "mean_difference": 5.23, "mean_absolute_difference_as_percent_of_the_mean_size": 5.3, "mean_absolute_difference_in_changes_between_members_as_percent_of_their_mean_size": 5.4}, "r²SCAN-D4 against ωB97M-V": {"on_each_member's_sign": {"agree": 9, "disagree": 0}, "on_each_pair's_order": {"agree": 33, "disagree": 0, "too_close_to_tell": 3}, "mean_difference": -3.86, "mean_absolute_difference_as_percent_of_the_mean_size": 4.2, "mean_absolute_difference_in_changes_between_members_as_percent_of_their_mean_size": 12.4}, "LC-ωPBE-D3(BJ) against ωB97M-V": {"on_each_member's_sign": {"agree": 9, "disagree": 0}, "on_each_pair's_order": {"agree": 32, "disagree": 0, "too_close_to_tell": 4}, "mean_difference": 4.28, "mean_absolute_difference_as_percent_of_the_mean_size": 4.4, "mean_absolute_difference_in_changes_between_members_as_percent_of_their_mean_size": 7.3}, "CCSD(T) against ωB97M-V": {"on_each_member's_sign": {"agree": 9, "disagree": 0}, "on_each_pair's_order": {"agree": 33, "disagree": 0, "too_close_to_tell": 3}, "mean_difference": -2.88, "mean_absolute_difference_as_percent_of_the_mean_size": 3.1, "mean_absolute_difference_in_changes_between_members_as_percent_of_their_mean_size": 9.1}, "ωB97M-V in C-PCM against ωB97M-V": {"on_each_member's_sign": {"agree": 9, "disagree": 0}, "on_each_pair's_order": {"agree": 33, "disagree": 0, "too_close_to_tell": 3}, "mean_difference": -6.39, "mean_absolute_difference_as_percent_of_the_mean_size": 6.5, "mean_absolute_difference_in_changes_between_members_as_percent_of_their_mean_size": 13.9}}}]}